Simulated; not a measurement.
{"material": "Pd₂In₃ with Sb on 2 of 12 In sites", "family": "alloyed compounds of solder joints and wire bonds", "design": {"compound": "Pd2In3", "pad_additive": "none", "pad_percent": 10, "solder_additive": "Sb", "solder_percent": 20}, "formula": "Pd4In5Sb", "started_from": "a structure of the plain compound from a list of calculated crystals, which a learned potential may have relaxed", "space_group_of_that_start": "P-3m1", "method": "r²SCAN, at 0 K, with the cell and atoms relaxed and without spin–orbit coupling", "check_against_measurements": {"summary": "For plain compounds the change of volume passed its check against diffraction, where differences between two missed by 1.6 percentage points (root mean square, 106 crystals), or 2.1 for those of Fe and Co (19). So did an additive's effect on it in alloys without Fe or Co, missing by 0.8 in 10 series. The heat was compared with calorimetry on 52 crystals, and on 11 additions, whose effects it missed by 3.7 kJ for each mole of atoms, against a bar of 2.5, and the energy above rivals is unchecked.", "properties": {"change of volume": {"bar": "missed, with an error in an additive's effect of 1.01 percentage points in alloys with Fe or Co, the only ones that missed, against a bar of 1 and 1.7 for predicting no change", "least_change_taken_as_resolved": "2.2 percentage points"}, "heat of reaction": {"bar": "missed, with an error in a change of 11 kJ for each mole of atoms, against a bar of 8 and 27 for predicting no change", "least_change_taken_as_resolved": "11.1 kJ/mol of atoms"}}}, "warnings": "The compound is in the lowest of the ordered structures that were tried, which isn't always the one that is known, and it may form only when hot or under pressure. Most measured compounds of Cu, Ni, Fe and Co give out more heat than is calculated, so a positive heat needn't mean that one doesn't form. The rivals are the elements and a list of binary compounds, calculated in the same way, with no solid solutions or ternary compounds. Phonons aren't tested.", "volume_change_on_forming_from_the_solid_elements_percent": -8.55, "heat_of_formation_kJ_per_mole_of_atoms": -47.65, "energy_above_its_rivals_kJ_per_mole_of_atoms": 3.64, "rivals_lowest_mixture_by_shares_of_the_atoms": {"Pd2In3": 0.833, "PdSb": 0.067, "PdSb2": 0.1}, "largest_move_of_an_atom_on_relaxing_angstrom": 0.08, "largest_strain_of_the_cells_shape_percent": 0.7, "passes_the_test_of_stability": true, "test_of_stability": "On relaxing, no atom moves by over 0.6 Å and the cell's shape strains by at most 12%. The crystal also lies at most 5 kJ for each mole of atoms above its rivals, or, if the compound without additives already lies above its own rivals, at most 5 kJ more than that.", "volume_cubic_angstrom_per_atom": 20.361, "density_g_per_cm3": 9.147, "structure_before_relaxing": {"cell_angstrom": [[6.8461, -2.2938, 0.0], [6.8461, 2.2938, 0.0], [-4.6114, 0.0, 6.4711]], "symbols": ["In", "In", "In", "Pd", "Pd", "In", "In", "Sb", "Pd", "Pd"], "fractional_positions": [[0.0, 0.0, -0.0], [0.82201, 0.82201, 0.15534], [0.17799, 0.17799, 0.84466], [0.57436, 0.57436, 0.90769], [0.42564, 0.42564, 0.09231], [0.5, 0.5, 0.5], [0.32201, 0.32201, 0.65534], [0.67799, 0.67799, 0.34466], [0.07436, 0.07436, 0.40769], [0.92564, 0.92564, 0.59231]]}, "structure_after_relaxing": {"cell_angstrom": [[6.8256, -2.301, -0.039], [6.8256, 2.301, -0.039], [-4.6344, 0.0, 6.5087]], "symbols": ["In", "In", "In", "Pd", "Pd", "In", "In", "Sb", "Pd", "Pd"], "fractional_positions": [[-0.00297, -0.00297, -0.00633], [0.82505, 0.82505, 0.15041], [0.17498, 0.17498, 0.8418], [0.57811, 0.57811, 0.91214], [0.42205, 0.42205, 0.09214], [0.49897, 0.49897, 0.50245], [0.32583, 0.32583, 0.66737], [0.67591, 0.67591, 0.34159], [0.07768, 0.07768, 0.41003], [0.92441, 0.92441, 0.5884]]}, "additives_sites": "One ordered arrangement, the lowest that the learned potential PET-MAD found on relaxing candidates. It also gave the starting volume.", "unused_percentage": "Where the design's additive is \"none\", nothing is added, and the percentage beside it has no effect.", "run_times": ["search of arrangements with the learned potential PET-MAD (20 atoms): 30 s on 16 vCPUs (Intel Xeon).", "r²SCAN relaxation of the cell, 2 runs (10 atoms): 52 to 202 s each on 16 vCPUs (AMD EPYC).", "r²SCAN bands in the DFT code (10 atoms): 38 s on 16 vCPUs (AMD EPYC)."]}